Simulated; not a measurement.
{"step": "IrCp(CO)2* → IrCp(CO)* + CO*", "covered_by": "(Cp)*, 3 in the cell, or 1.6 a nm²", "abbreviations": {"Cp": "cyclopentadienyl, C5H5"}, "face": "Ir(211)", "about": "Part of a network of reactions for the thermal atomic layer deposition of Ir on itself. The slab was cut from the crystal at rev-vdW-DF2's lattice (a = 3.859 Å), and is 8.5 Å thick, with its lowest 50% of atoms held. It has (111) terraces three atoms wide, between (100) steps. In rev-vdW-DF2's tests of this slab with Cl, CO and an adatom, a finer k-mesh than the energies' moved an energy of adsorption by up to 0.008 eV (0.4%), a wider cell (where the site was the same) by 0.009 eV (0.5%), and more held layers by 0.02 eV (1.2%), where the percentages are of those energies' mean size.", "method": "Plane-wave PAW DFT in our DFT code. rev-vdW-DF2 made the structures and vibrations, from starts that learned potentials proposed, and r²SCAN+rVV10, optB88-vdW and RPBE are single points on those structures. optB88-vdW is close kin to rev-vdW-DF2, so their agreement shows little. RPBE has no dispersion, so it binds large fragments too weakly, to the slab and to each other. A star marks what is adsorbed. Energies are electronic, with no zero-point energy unless they say so. PET-MAD ran with D3 dispersion. The slab is Ir120, with its lowest 60 atoms held, in a cell of 1.82 nm² by 25 Å, with a dipole correction. Its k-mesh is 2×2 shifted for structures and 2×2 shifted for energies, which are extrapolated from a Gaussian smearing of 0.2 eV. Each energy had a search for lower electronic states. rev-vdW-DF2's also tested for a magnet, and the other methods have spin only where it found one. In a bond or a structure the slab's atoms are marked (s) and the layer's (l), and z is from the slab's highest atom under the layer alone. Atoms count as bonded within 1.22 times the sum of their covalent radii plus 0.1 Å, and hollows of different stacking aren't told apart. Wavenumbers are with the slab held still, so by the reduced mass the stretch of a bond to one of its atoms is too low, by up to about half where that atom is much the lighter. The layer is held still too, so the stretch of a heavy atom's bond to one of its light atoms can be several times too low. The layer's copies are spectators, and whatever the equation names is added to them. Every structure has that same count, which stay whole on the slab but are arranged anew, and its energy is taken against the layer alone, as its own search arranged it, which needn't be the lowest way. What is added can squeeze the spectators into the rest of a small cell, which can cost more than on a wide face at this coverage. Only a metal atom that is added, bare or in a complex, may bond to spectators, and not if one of its ligands is their like. Any other bond to one counts as another species, and so as another step. Whether such a layer would form, or last at a process's temperature, isn't tested here. Each reactant and product is at its lowest found, in a cell of its own with the whole layer. But IrCp(CO)2* was sought by landing the free molecule, so a lower form may lie behind a barrier. A path may pass through such a form, and the values still count from the given one.", "the_layer_alone_in_rev-vdW-DF2": {"copies_by_their_bonds": {"C to 1 Ir (×5)": 3}}, "search": "The learned potential PET-MAD began 18 scans and 40 guesses with the bonds half made, tried tops in 64 further arrangements of the spectators, and refined the lowest. DFT tried 3 of its lowest paths, and a lower one may exist. Moves between sites, of the spectators too, are taken to be faster than the step.", "known_errors": ["Against 15 barriers of small molecules on Ru, Rh, Ir and NiAl, derived from measurements (three are those of functionals that match molecular beams, one of them RPBE), the mean absolute error was 0.41 eV (46% of the mean size) in rev-vdW-DF2, 0.50 (55%) in r²SCAN+rVV10, 0.35 (39%) in optB88-vdW and 0.16 (18%) in RPBE. On average rev-vdW-DF2 put the 7 from the gas 0.56 eV (77%) too low, the 5 splittings on the surface 0.29 eV (31%) too low and the 3 recombinations 0.28 eV (22%) too high. In rev-vdW-DF2, 29 differences between them of over 0.2 eV (0.87 on average) were 58% off, and 86% had the right sign. So rev-vdW-DF2 missed our pass mark (0.2 eV and 25%, with differences under 50% off and 85% right in sign). RPBE met it. Trends between faces are barely tested. No measured case had a halogen, a precursor or a large ligand, or was on Mo or a silicide.", "In all 26 whole reactions that were checked against tabulated enthalpies (of metal halides, carbonyls and RuO₄), all four methods put the way from the gaseous precursor to the film too far uphill, by a mean 1.6 to 1.9 eV a molecule (47% to 57% of the mean size). Their spread doesn't show this error, and how it's shared among the steps is unknown.", "That check is of clean faces. Among spectators only two values were checked, water's binding among O on Ru and CO's barrier to burning among O on Rh (with 0.44 of a layer, against the measured 0.5), and the mean absolute error was 0.18 eV (20% of the mean size) in rev-vdW-DF2, 0.33 (37%) in r²SCAN+rVV10, 0.18 (21%) in optB88-vdW and 0.27 (30%) in RPBE. These are too few for a pass.", "A lower arrangement may exist. A fragment that is no step's reactant has seldom had such a start.", "Of 161 random states and tops on covered faces, a search twice as long from another seed found one lower by over 0.1 eV for 29 (18%), by 1.12 eV at most, and only a higher one for 25. It found one for 1 of the 2 that had none.", "In 14 random cases with no spin in the narrower cells, VASP's r²SCAN+rVV10 gave the saddles' heights over their two ends within 0.008 eV of this program's on average (1.0% of their mean size), and 0.04 eV at worst."], "outcome": "The top is a saddle that was converged on DFT's forces, with a negative curvature along its mode. DFT relaxations from its two sides gave the structures before and after it. Those could stop at 0.05 eV/Å, so either may be a shelf and no true minimum.", "top_above_the_reactants_eV": {"covered": {"rev-vdW-DF2": 0.04, "r²SCAN+rVV10": 0.05, "optB88-vdW": 0.03, "RPBE": 0.0, "range": "0.05 eV, of values near zero (0.02 eV without RPBE)"}, "clean": {"rev-vdW-DF2": 0.07, "r²SCAN+rVV10": 0.06, "optB88-vdW": 0.05, "RPBE": 0.02}}, "top_above_the_free_molecule_eV": {"covered": {"rev-vdW-DF2": -4.56, "r²SCAN+rVV10": -5.11, "optB88-vdW": -4.57, "RPBE": -2.12, "range": "2.99 eV, 73% of their mean size (0.55 eV without RPBE)", "signs": "agree"}, "clean": {"rev-vdW-DF2": -4.83, "r²SCAN+rVV10": -5.45, "optB88-vdW": -4.67, "RPBE": -2.61}}, "rise_of_the_top_from_the_clean_face_eV": {"rev-vdW-DF2": 0.27, "r²SCAN+rVV10": 0.34, "optB88-vdW": 0.09, "RPBE": 0.49, "range": "0.40 eV, 134% of their mean size (0.25 eV without RPBE)", "signs": "agree"}, "entrance": "PET-MAD pressed the molecule through the layer onto the slab and lifted it off in several ways, and DFT relaxed only the highest point of the lowest one or two, with the height of its centre held and springs that keep its bonds from stretching far, which can raise it. A point whose layer then moved by over 0.8 Å is passed over, so the easiest way in may be lower. It lay 5.1 Å from the slab, and at -0.25 eV against the free molecule in rev-vdW-DF2. So no clear barrier over the gas was seen, but the potential may hide one further in.", "rates": {"about": "By transition-state theory, at kT/h over the highest in free energy of the top and the two sides, with no tunnelling, diffusion or count of equivalent paths. Where two fragments meet, a constant is per site, and is to be multiplied by both coverages. The adsorbate's atoms vibrate harmonically on a rigid slab, with imaginary modes and those under 50 cm⁻¹ raised to that, which understates the entropy of what is loosely bound. They leave out the layer's own vibrations and the entropy of its arrangements. The products apart have no energy here, so no rise to them is counted.", "°C": [200, 300, 400], "forward": {"rev-vdW-DF2_zero_point_change_to_the_top_eV": -0.02, "rev-vdW-DF2_prefactor_over_the_top_at_300_°C_per_s": "6.4e+12", "log10_rate_constant_per_s": {"rev-vdW-DF2": [12.5, 12.6, 12.6], "r²SCAN+rVV10": [12.5, 12.5, 12.6], "optB88-vdW": [12.6, 12.7, 12.7], "RPBE": [12.9, 12.9, 12.9], "range": [0.4, 0.4, 0.3], "range_without_RPBE": [0.1, 0.2, 0.1]}}, "from_the_gas": {"about": "Of an ideal gas that is trapped at every collision, and then either leaves or takes this step, on 15 sites a nm². It assumes a free way to where the path begins, which may be a ready hole in the layer, so the real chance may be orders of magnitude lower.", "collisions_per_site_and_s_at_10_Pa": [4600.0, 4100.0, 3800.0], "log10_chance_per_collision_if_the_way_in_is_free": {"rev-vdW-DF2": [0.0, 0.0, 0.0], "r²SCAN+rVV10": [0.0, 0.0, 0.0], "optB88-vdW": [0.0, 0.0, 0.0], "RPBE": [0.0, 0.0, 0.0], "range": [0.0, 0.0, 0.0], "range_without_RPBE": [0.0, 0.0, 0.0]}}}, "in_rev-vdW-DF2": {"apart": {"IrCp(CO)2*": "Ir to 5 Ir; C to 1 Ir (×3)"}, "along_the_path": {"before": {"eV_against_the_top_on_the_structures_mesh": -0.05, "parting_Ir1–C12_Å": 2.07, "bonded": "Ir to 5 Ir; C to 1 Ir (×3)"}, "top": {"eV_against_the_top_on_the_structures_mesh": 0.0, "parting_Ir1–C12_Å": 2.32, "bonded": "Ir to 5 Ir; C to 1 Ir (×3)"}, "after": {"eV_against_the_top_on_the_structures_mesh": -0.35, "parting_Ir1–C12_Å": 3.22, "bonded": "Ir to 5 Ir; C to 1 Ir (×3)"}}, "at_the_top": {"bonds_to_the_slab_Å": {"Ir1–Ir(s)": [2.7, 2.76, 2.76, 2.79, 2.8], "C6–Ir(s)": [2.13], "C8–Ir(s)": [2.17], "C12–Ir(s)": [1.91]}, "own_bonds_Å": {"C2–C4": 1.37, "C4–C6": 1.47, "C6–C8": 1.5, "Ir1–C10": 2.19, "C2–C10": 1.47, "C8–C10": 1.5, "Ir1–C12": 2.32, "C12–O13": 1.18, "Ir1–C14": 1.85, "C14–O15": 1.17}, "bader_charge_e": -0.4, "bader_charges_e": {"Ir1": 0.3, "C2": -0.04, "C4": -0.03, "C6": -0.11, "C8": -0.1, "C10": -0.08, "C12": 0.81, "O13": -1.11, "C14": 0.91, "O15": -1.14}, "work_function_eV": {"the_layer_alone": 4.24, "with_it": 4.44}, "wavenumbers_cm-1": "157i 59 71 78 88 91 104 114 132 168 188 269 331 376 417 438 480 484 515 553 614 707 748 784 794 865 875 915 928 972 1010 1032 1082 1201 1224 1262 1343 1469 1806 1923 2911 2992 3004 3090 3142", "to_the_nearest_spectators_Å": ["H3–H(l) 2.14", "H7–H(l) 2.35", "O15–H(l) 2.41"], "structure_Å": "Ir1 0.00 0.00 0.83; C2 -0.15 2.52 2.41; H3 0.90 2.62 2.66; C4 -0.98 3.56 2.08; H5 -0.69 4.61 2.00; C6 -2.34 3.07 1.85; H7 -3.17 3.57 2.38; C8 -2.26 1.58 1.98; H9 -3.09 1.07 2.49; C10 -0.87 1.25 2.41; H11 -0.77 0.62 3.30; C12 -1.36 -1.61 1.79; O13 -1.39 -1.88 2.94; C14 1.33 -0.55 1.99; O15 2.10 -0.86 2.81; Ir(s) -0.25 1.31 -1.52; Ir(s) 0.32 -1.39 -1.54; Ir(s) 2.19 0.41 -0.79; Ir(s) -2.50 0.87 -0.06; Ir(s) -1.92 -1.83 -0.03; Ir(s) -3.07 3.46 -0.11; H(l) 2.89 1.86 2.46; H(l) -4.92 5.12 2.11; H(l) 3.49 -2.70 2.11"}}, "doubts": ["Some of these results are doubtful; see the notes after them."], "notes_on_the_results": {"doubts": ["IrCp(CO)2* on the clean face has a ring that lies on the slab, and holds its Ir by only one carbon, so it's well on the way to splitting.", "IrCp(CO)2* on the clean face has a pose 0.35 eV lower in rev-vdW-DF2 that counts as broken, though its Ir–C distance is only 2.79 Å, so its energy depends on where a bond is taken to end.", "In rev-vdW-DF2 3 of 5 starts of IrCp(CO)2* on the clean face didn't stay as they were. The lowest of those became Ir(CO)2* + (Cp)*, 0.52 eV below the given state, which may be short-lived.", "On PET-MAD 21 of 112 starts of IrCp(CO)2* on the clean face broke up, so it may split as it lands. Its state is only the lowest that stayed whole."]}, "run_times": ["a search for a fragment's layers with the learned potential PET-MAD (220 atoms): 7,544 s on 16 vCPUs (AMD EPYC).", "anneals by molecular dynamics, and relaxations with a learned potential, and not DFT (150 atoms): 92 s on one shared H100.", "relaxations with a learned potential, and not DFT (150 atoms): 2 s on one shared H100.", "rev-vdW-DF2 relaxation of a slab in our DFT code, 4 runs (150 atoms): 554 to 1,380 s each on 16 vCPUs (AMD EPYC).", "rev-vdW-DF2 single point on a slab in our DFT code, with a search for lower electronic states, 4 runs (150 to 165 atoms): 77 to 819 s each on 16 vCPUs (AMD EPYC, Intel Xeon).", "a search for a fragment's poses with the learned potential PET-MAD (135 atoms): 1,987 s on 16 vCPUs (AMD EPYC).", "a search for a step's saddles with the learned potential PET-MAD, 2 runs (135 to 165 atoms): 1,648 to 3,068 s each on 16 vCPUs (Intel Xeon).", "a search for a fragment's poses among spectators with the learned potential PET-MAD (165 atoms): 1,895 s on 16 vCPUs (Intel Xeon).", "rev-vdW-DF2 search for a saddle and its ends in our DFT code, with the learned potential PET-MAD choosing the steps (165 atoms): 2,385 s on 16 vCPUs (AMD EPYC).", "r²SCAN+rVV10 single point on a slab in our DFT code, with a search for lower electronic states, 2 runs (150 to 165 atoms): 226 to 275 s each on 16 vCPUs (AMD EPYC).", "optB88-vdW single point on a slab in our DFT code, with a search for lower electronic states, 2 runs (150 to 165 atoms): 206 to 316 s each on 16 vCPUs (Intel Xeon).", "RPBE single point on a slab in our DFT code, with a search for lower electronic states, 2 runs (150 to 165 atoms): 76 to 107 s each on 16 vCPUs (AMD EPYC).", "rev-vdW-DF2 force constants of an adsorbate by finite differences in our DFT code, 3 runs (165 atoms): 1,371 to 2,527 s each on 16 vCPUs (AMD EPYC, Intel Xeon)."]}